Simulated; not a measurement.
{"formula": "CaMg(CO3)2", "space_group": "R-3", "property": "a first look at the mean thermal expansion and, from orthorhombic up, each axis's", "method": {"name": "quasi-harmonic phonons in a learned potential, starting from the crystal as relaxed in r²SCAN", "program": "the learned potential PET-MAD", "settings": {"potential": "PET-MAD"}, "run_in": "PET-MAD", "by_quantity": ["bulk modulus: PET-MAD, Reuss's bound at 300 K, on a structure that the potential relaxed and DFT didn't", "Grüneisen parameter: PET-MAD, quasi-harmonic to first order, on a structure that the potential relaxed and DFT didn't, at 300 K", "heat capacity: PET-MAD, quasi-harmonic to first order, at constant pressure, on a structure that the potential relaxed and DFT didn't, at 300 K", "linear thermal expansion: PET-MAD, quasi-harmonic to first order, on a structure that the potential relaxed and DFT didn't, at 300 K; a mean over directions", "mean linear thermal expansion: PET-MAD, quasi-harmonic to first order, on a structure that the potential relaxed and DFT didn't; a mean over directions"], "in_general": "The potential, not DFT, relaxes the crystal, whose phonons are calculated with it pulled and pushed. Grüneisen's relation gives the expansion, at the volume of 0 K. A potential's phonons can change erratically with strain. Which axis expands most is often wrong. The potential gives the forces and stresses. Our own scripts relax the crystal and take its compliance and force constants by finite differences, phonopy interpolates those, and the scripts sum over the modes.", "caveats": ["This first-order formula was chosen here over the full quasi-harmonic one because it matched measured expansions better, and this crystal may have been among those compared."]}, "caution": "Some of these results are doubtful; see the notes after them.", "structure": {"cell": {"a": 4.81, "c": 15.938}, "sites": [["Ca", "3a", 0, 0, 0], ["Mg", "3b", 0, 0, 0.5], ["C", "6c", 0, 0, 0.2427], ["O", "18f", 0.0344, 0.2827, 0.2437]], "relaxed_in": "r²SCAN", "starting_structure": "a measured one from the Crystallography Open Database"}, "values": {"mean_linear_thermal_expansion_at_300_K_by_a_learned_potential_in_10⁻⁶/K": 8.6, "mean_linear_thermal_expansion_from_300_to_1000_K_by_a_learned_potential_in_10⁻⁶/K": 10.3, "mean_Grüneisen_parameter_at_300_K_by_a_learned_potential": 0.96, "thermal_pressure_coefficient_at_300_K_by_a_learned_potential_in_MPa/K": 2.31, "Reuss_bulk_modulus_at_300_K_by_a_learned_potential_in_GPa": "88.1 (and 93.3 at 0 K without vibrations)", "heat_capacity_at_constant_pressure_at_300_K_by_a_learned_potential_in_J/(K·mol_of_atoms)": 15.7, "thermal_expansion_along_a_at_300_K_by_a_learned_potential_in_10⁻⁶/K": 6.1, "thermal_expansion_along_b_at_300_K_by_a_learned_potential_in_10⁻⁶/K": 6.1, "thermal_expansion_along_c_at_300_K_by_a_learned_potential_in_10⁻⁶/K": 13.6}, "notes_on_the_results": {"notes": ["Thermal expansion, quasi-harmonic to first order, in the learned potential PET-MAD, which learned r²SCAN. The potential itself relaxed the crystal, to 10.65 Å³ per atom, and every value here is for that structure, which DFT didn't relax. The phonons are on a dense mesh, with the crystal pulled and pushed a little. The axes are those of its cell in R-3, with a = 4.81 and c = 15.94 Å. The values along them are very unsure: the length of our pulls alone can part two equivalent directions by 10 × 10⁻⁶/K, as it did when hcp Zr was treated as orthorhombic. It leaves out electrons, spins, defects, melting and other changes of phase, and any anharmonicity beyond the modes' shift with strain.", "At 300 K the mean linear coefficient is 8.6 × 10⁻⁶/K: 6.1 across c and 13.6 along c. The mean coefficient is 2.7 at 100 K, 6.8 at 200 K, 9.5 at 400 K, 10.0 at 500 K, 10.6 at 700 K and 11.0 at 1000 K, and averages 10.3 from 300 to 1000 K. The modes and the stiffness are kept as at 0 K, so a real crystal's coefficient usually rises further when hot.", "At 300 K the coefficient is the mean Grüneisen parameter, 0.96, times the heat capacity, 2.40 J/(K cm³), over three times the bulk modulus, 89.6 GPa by Reuss's bound, all at the volume that zero-point motion gives at 0 K. The first two multiply to the thermal pressure coefficient, by which the pressure rises at fixed volume: 2.31 MPa/K.", "The lowest third of the modes, at 174 cm⁻¹ on average and with 63% of their kinetic energy on O, have a Grüneisen parameter of 0.49, and add 2.2 × 10⁻⁶/K to the mean coefficient. For the middle third (398 cm⁻¹, 63% on O) those are 1.73 and 6.1, and for the highest (1106 cm⁻¹, 54% on O) 0.24 and 0.2.", "If the cell were held, the thermal pressure would grow by 2.41 across c and 2.23 along c, in MPa/K. The compliances that turn that into strain, at the volume of 0 K, are S₁₁ + S₁₂ = 4.82, S₁₃ = −2.48 and S₃₃ = 11.4 per TPa.", "Zero-point motion changes the static crystal's volume by +1.01%, and warming to 300 K by a further +0.41%. That takes the bulk modulus from the static crystal's 93.3 GPa to 88.1. The heat capacity at 300 K is 15.6 J/(K·mol of atoms) at constant volume, and 15.7 at constant pressure."], "on_the_method": {"caveats": ["The phonons are on a dense mesh, with the crystal pulled and pushed a little. The axes are those of its cell in R-3, with a = 4.81 and c = 15.94 Å. The values along them are very unsure: the length of our pulls alone can part two equivalent directions by 10 × 10⁻⁶/K, as it did when hcp Zr was treated as orthorhombic. It leaves out electrons, spins, defects, melting and other changes of phase, and any anharmonicity beyond the modes' shift with strain."]}}, "run_times": {"this_calculation": ["The learned potential PET-MAD, relaxation (10 atoms): 12 s on 4 vCPUs (Intel Xeon).", "The learned potential PET-MAD, relaxation, and quasi-harmonic phonons in supercells (10-atom unit cell): 74 s on 4 vCPUs (Intel Xeon).", "Together these used 5.7 vCPU-minutes."]}}